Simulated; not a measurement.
{"fragment": "SiN", "formula": "SiN", "face": "CsCl-type RuSi(110)", "about": "Part of a survey of atoms and small clusters of C, B, Si and P, some with N or O, which a precursor or co-reactant might leave in the thermal atomic layer deposition of RuSi on itself. The slab was cut from the crystal at rev-vdW-DF2's lattice (a = 2.931 Å), and is 6.3 Å thick, with its lowest 50% of atoms held and Ru and Si outermost. In rev-vdW-DF2 it had the lowest surface energy of 8 endings of 5 low-index faces that aren't polar, each in its smallest cell, at chemical potentials midway between those of the film's equilibria with its two neighbouring solids. In rev-vdW-DF2's tests of this slab with Cl, CO and an adatom, a finer k-mesh than the energies' moved an energy of adsorption by up to 0.03 eV (1.5%), a wider cell (where the site was the same) by 0.02 eV (1.1%), and more held layers by 0.04 eV (2.2%), where the percentages are of those energies' mean size. The film is taken to be this form of the crystal, though it may grow in another, or be amorphous.", "method": "Plane-wave PAW DFT. rev-vdW-DF2 made the structures and vibrations, from starts that learned potentials proposed, and r²SCAN+rVV10, optB88-vdW and RPBE are single points on those structures. optB88-vdW is close kin to rev-vdW-DF2, so their agreement shows little, and RPBE has no dispersion, so it binds large fragments too weakly. A star marks what is adsorbed. Each fragment is alone in its cell on a clean face, where a film that grows is crowded and rough. Energies are electronic, with no zero-point energy unless they say so. The slab is Ru32Si32, with its lowest 32 atoms held, in a cell of 0.97 nm² by 22.5 Å, with a dipole correction. Its k-mesh is 2×2 shifted for structures and 3×3 for energies, which are extrapolated from a Gaussian smearing of 0.2 eV. Each energy had a search for lower electronic states. rev-vdW-DF2's also tested for a magnet, and the other methods have spin only where it found one. Free molecules and solids were relaxed in rev-vdW-DF2 too, in cells and meshes of their own, and each method has one cutoff for them and the slab. Atoms count as bonded within 1.22 times the sum of their covalent radii plus 0.1 Å, and hollows of different stacking aren't told apart. Wavenumbers are with the slab held still, so by the reduced mass the stretch of a bond to one of its atoms is too low, by up to about half where that atom is much the lighter.", "search": "The learned potential PET-MAD relaxed 40 starts, which were made by docking it at random sites. It then tried 16 changes to the lowest. Another learned potential relaxed 48 more starts. DFT relaxed 3 of the proposed structures.", "known_errors": ["Against 9 binding energies of H, O and small molecules on Ru, Rh and Ir, derived from measurements, the mean absolute error was 0.33 eV (29% of the mean size) in rev-vdW-DF2, 0.49 (43%) in r²SCAN+rVV10, 0.33 (29%) in optB88-vdW and 0.29 (25%) in RPBE. In rev-vdW-DF2, all of them were too strong. RPBE's error is mostly that of NH₃ and two alkanes, which it binds too weakly or not at all. In rev-vdW-DF2, 7 differences between them of over 0.2 eV (0.61 on average) were 25% off, and 100% had the right sign. So rev-vdW-DF2 missed our pass mark (0.2 eV and 25%, with differences under 50% off and 85% right in sign). Trends between faces are barely tested. No measured case had a halogen, a precursor or a large ligand, or was on Mo or a compound.", "No measured case had B, Si, P, a bare cluster or a C–C scission, and the error in an energy of formation grows with each atom.", "A random 75 early fragments were searched again, about three times as hard and from another seed. In rev-vdW-DF2 that found a state over 0.1 eV lower (3% of a mean formation energy) in 6 of them, by at most 0.8 eV. The larger ones among them had had about 50 to 65 starts on PET-MAD, where later ones have 112."], "formation_energy_eV": {"reaction": "NH3(g) + SiH4(g) → SiN* + 3.5 H2(g)", "rev-vdW-DF2": -0.01, "r²SCAN+rVV10": 0.21, "optB88-vdW": 0.02, "RPBE": 0.82, "range": "0.83 eV, 313% of their mean size (0.22 eV without RPBE)", "signs": "too near zero to tell"}, "in_rev-vdW-DF2": {"bonded": "N to 2 Ru and 1 Si; Si to 2 Ru and 1 Si", "bonds_to_the_slab_Å": {"N1–Si(s)": [1.74], "N1–Ru(s)": [2.17, 2.17], "Si2–Ru(s)": [2.65, 2.65], "Si2–Si(s)": [2.84]}, "own_bonds_Å": {"N1–Si2": 1.72}, "bader_charge_e": -0.93, "bader_charges_e": {"N1": -1.9, "Si2": 0.97}, "work_function_eV": {"clean": 5.14, "with_it": 5.01}, "d_band_centre_of_the_bonded_atoms_when_clean_eV": -1.33, "largest_move_of_a_slab_atom_Å": 0.3, "wavenumbers_cm-1": "98 171 331 346 387 947", "poses_and_their_eV_above_it_on_the_structures_mesh": [["N to 2 Ru and 1 Si; Si to 2 Ru and 1 Si", 0.0], ["N to 1 Ru and 2 Si; Si to 2 Ru and 1 Si", 0.68]], "structure_Å": "N1 0.00 0.00 1.10; Si2 -1.13 0.80 2.12; Si(s) 1.11 -0.79 0.02; Ru(s) -1.74 -0.51 -0.11; Ru(s) -0.10 1.80 -0.11; Si(s) -2.63 1.86 -0.04"}, "run_times": ["a search for a fragment's poses with the learned potential PET-MAD (66 atoms): 136 s on 16 vCPUs (Intel Xeon).", "relaxations with a learned potential, and not DFT (66 atoms): 2 s on one shared H100.", "rev-vdW-DF2 relaxation of a slab, 4 runs (64 to 66 atoms): 22 to 135 s each on 16 vCPUs (AMD EPYC, Intel Xeon).", "rev-vdW-DF2 single point on a slab, with a search for lower electronic states, 3 runs (64 to 66 atoms): 13 to 207 s each on 16 vCPUs (AMD EPYC, Intel Xeon).", "r²SCAN+rVV10 single point on a slab, with a search for lower electronic states, 2 runs (64 to 66 atoms): 57 to 99 s each on 16 vCPUs (AMD EPYC).", "optB88-vdW single point on a slab, with a search for lower electronic states, 2 runs (64 to 66 atoms): 25 s each on 16 vCPUs (AMD EPYC).", "RPBE single point on a slab, with a search for lower electronic states, 2 runs (64 to 66 atoms): 15 to 24 s each on 16 vCPUs (AMD EPYC).", "rev-vdW-DF2 force constants of an adsorbate by finite differences in the DFT code (66 atoms): 104 s on 16 vCPUs (AMD EPYC)."]}